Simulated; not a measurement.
{"formula": "C14H24Cu2O22", "space_group": "P-1", "property": "refractive index and optical absorption", "method": {"name": "r²SCAN+rVV10 by independent particles, moved to HSE06's gap, without excitons, local fields, phonons or spin–orbit coupling", "program": "dft", "known_error": "We have no test on magnets, and in our tests on 54 other crystals with direct gaps over 1.2 eV, it missed the refractive index measured below the gap by 3% on average."}, "notes": ["The onsets share the error of HSE06's gap. In our tests on nine magnetic oxides of copper, HSE06's gap was always wider than the measured one, by 1.4 eV on average.", "Coordinates of k are in the reciprocal axes of the conventional cell.", "The remaining notes are on the crystal's structure and ground state.", "r²SCAN binds monovalent Cu in oxides too weakly against divalent Cu and the metal, by about 0.1 eV for each Cu atom in our test against measurement. So it makes Cu₂O unstable against CuO and Cu, though the real one is stable.", "Without a U, the gap in r²SCAN+rVV10 of a compound with moments on an open d shell can be several times too narrow.", "r²SCAN+rVV10 can choose the wrong magnetic order, or give one to a crystal that really has none."], "caution": "Some of these results are doubtful; see the notes after them.", "values": {"refractive_index_at_long_wavelengths": 1.62, "electronic_permittivity": 2.62, "refractive_index_at_589_nm": 1.63, "refractive_index_at_589_nm_by_polarisation": {"at 52° from b": 1.56, "at 24° from a": 1.64, "at 14° from c": 1.7}, "birefringence_at_long_wavelengths": 0.136, "birefringence_at_589_nm": 0.146, "abbe_number": 58, "onset_of_direct_absorption_at_1_per_μm_eV": 4.45, "onset_above_band_gap_eV": 0.03, "onset_of_direct_absorption_at_10_per_μm_eV": 5.76, "direct_absorption_at_589_nm_per_μm": 0, "efficiency_of_an_ideal_solar_cell_0.5_μm_thick_by_direct_absorption_percent": 0.0}, "structure": {"cell": {"a": 7.671, "b": 8.636, "c": 9.347, "alpha": 61.74, "beta": 81.61, "gamma": 67.48}, "sites": [["Cu", "2i", 0.1681, 0.1088, 0.3453], ["H", "2i", 0.0078, 0.3512, 0.7887], ["H", "2i", 0.0984, 0.6391, 0.845], ["H", "2i", 0.1332, 0.6172, 0.6802], ["H", "2i", 0.2704, 0.4208, 0.5838], ["H", "2i", 0.3014, 0.6061, 0.4569], ["H", "2i", 0.3356, 0.6581, 0.9055], ["H", "2i", 0.3599, 0.9278, 0.8973], ["H", "2i", 0.4098, 0.819, 0.5593], ["H", "2i", 0.4425, 0.4293, 0.2338], ["H", "2i", 0.4459, 0.6993, 0.1638], ["H", "2i", 0.4334, 0.2708, 0.2009], ["H", "2i", 0.5071, 0.8706, 0.3935], ["C", "2i", 0.008, 0.7824, 0.1266], ["C", "2i", 0.0576, 0.0666, 0.8114], ["C", "2i", 0.1288, 0.1237, 0.6402], ["C", "2i", 0.1474, 0.0861, 0.0145], ["C", "2i", 0.2056, 0.7512, 0.0637], ["C", "2i", 0.2199, 0.9412, 0.9455], ["C", "2i", 0.2896, 0.1688, 0.016], ["O", "2i", 0.0353, 0.6479, 0.756], ["O", "2i", 0.0751, 0.0659, 0.5589], ["O", "2i", 0.0763, 0.0169, 0.1716], ["O", "2i", 0.2367, 0.6373, 0.9866], ["O", "2i", 0.2368, 0.2136, 0.5939], ["O", "2i", 0.2841, 0.5342, 0.571], ["O", "2i", 0.3081, 0.1794, 0.1443], ["O", "2i", 0.3351, 0.6582, 0.1983], ["O", "2i", 0.379, 0.2205, 0.8918], ["O", "2i", 0.3839, 0.8751, 0.4408], ["O", "2i", 0.4825, 0.698, 0.7556]], "relaxed_in": "r²SCAN+rVV10", "starting_structure": "a measured one from the Crystallography Open Database"}, "ground_state": {"method": "r²SCAN+rVV10", "program": "dft", "energy_above_hull_meV_per_atom": 133, "magnetic_order": "ferromagnetic", "kind_of_order_is_decided_in_this_method": false}, "notes_on_the_results": {"notes": ["Every transition is moved up by 2.23 eV, which makes the least direct gap 4.45 eV, as in HSE06. The band gap in HSE06 is 4.42 eV, and without a phonon or the flip of a spin nothing is absorbed between the two.", "The transition across r²SCAN+rVV10's least direct gap, at the zone-boundary point k = (0.5, 0.5, 0.5), is weak: its Kane energy 2|p|²/m is 0.04 eV, as a mean over polarisations. That is summed over the 2 transitions within about 0.03 eV of the lowest. No transition at that point up to 3.0 eV higher has a mean Kane energy of 1 eV.", "Some polarisation reaches 1 per μm at 4.45 eV, and each has done so by 5.68 eV. But they don't all reach it at once until 6.84 eV.", "Up to 11 eV, the mean ε₂, smoothed by 0.1 eV, has peaks of 0.77 at 5.9 eV, 0.31 at 7.0 eV and 1.6 at 9.5 eV.", "The shift exceeds the gap that it corrects, so the strength of the absorption near the edge is uncertain. Where that absorption is strong, the index is uncertain too, even at long wavelengths. In a magnet one shift for all transitions is crude, and those within an ion's own shell, which colour many such crystals, are missing. Local fields would lower the index and the absorption most for light polarised perpendicular to its chains.", "The remaining notes are on the crystal's structure and ground state.", "The magnetic order is undecided, since the lowest states are too close to rank with confidence.", "The gap depends on the order: in r²SCAN+rVV10 and on the same k-points, another state, with opposed spins and no net moment, has a gap that is 0.07 eV wider."]}, "run_times": {"this_property": ["HSE06 single point with band energies (62 atoms, 18 k-points, bands at 6 k-points, spin-polarised): 56 s on 32 vCPUs (AMD EPYC).", "r²SCAN+rVV10 single point with independent-particle optics (62 atoms, 96 k-points, 260 bands, k·p interpolation between the k-points, spin-polarised): 3.5 min on 16 vCPUs (AMD EPYC).", "r²SCAN+rVV10 single point with independent-particle optics (62 atoms, 96 k-points, 1 k-point for the optics, 77 empty bands, spin-polarised): 2.7 min on 16 vCPUs (AMD EPYC).", "Together these used 2.1 vCPU-hours."]}}